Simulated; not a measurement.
{"formula": "Hf3SnN2", "space_group": "P6_3/mmc", "property": "electric field gradients and quadrupole couplings", "method": {"name": "r²SCAN", "program": "dft", "known_error": "In our tests on 74 crystals, 83 quadrupole couplings of various elements lay typically 10% from the measured ones, and within 25% four times in five, though small ones can be far off."}, "notes": ["The gradients are for atoms at rest. Vzz is the tensor's principal value of largest size. A coupling is the size of eQVzz/h, for the isotope's tabulated quadrupole moment Q (Stone, IAEA, INDC(NDS)-0833, 2021). A site's number counts its element's sites in the structure's order.", "Spin–orbit coupling is left out, which can move the gradients at and beside Hf and Sn. In our tests it moved some heavy elements' by next to nothing, and Bi's in Bi₂Se₃ by over half."], "caution": "Some of these results are doubtful; see the notes after them.", "values": {"sites": {"Hf1": {"Vzz_1e21_V_per_m2": 0.73, "asymmetry": 0.0, "isotope": "177Hf", "quadrupole_coupling_size_MHz": 59.3, "highest_NQR_line_MHz": 12.7}, "Hf2": {"Vzz_1e21_V_per_m2": 7.09, "asymmetry": 0.0, "isotope": "177Hf", "quadrupole_coupling_size_MHz": 578, "highest_NQR_line_MHz": 124}, "Sn": {"Vzz_1e21_V_per_m2": -25.4, "asymmetry": 0.0}, "N": {"Vzz_1e21_V_per_m2": -0.39, "asymmetry": 0.0, "Vzz_axis": "along c", "isotope": "14N", "quadrupole_coupling_size_MHz": 0.191, "highest_NQR_line_MHz": 0.144}}}, "structure": {"cell": {"a": 3.194, "c": 20.171}, "sites": [["Hf", "2a", 0, 0, 0], ["Hf", "4f", "1/3", "2/3", 0.1307], ["Sn", "2b", 0, 0, 0.25], ["N", "4f", "1/3", "2/3", 0.5629]], "relaxed_in": "r²SCAN", "starting_structure": "a calculated one from the Open Quantum Materials Database"}, "ground_state": {"method": "r²SCAN", "program": "dft", "energy_above_hull_meV_per_atom": 52, "magnetic_order": "none"}, "notes_on_the_results": {"notes": ["At N, a coarser mesh of k-points changes the gradient by 6%.", "By Löwdin's projections, N's p orbital along the axis of Vzz holds 1.42 electrons, and the two across it 1.40 each on average. These counts move charge from anions to cations, so they compare only between sites with like neighbours, and to about 0.03 electron. In our tests an imbalance of under 0.2 electron followed the gradient poorly.", "At Hf1, Hf2 and Sn, a coarser mesh of k-points may change the gradient by up to a quarter, or by 0.04 × 10²¹ V/m² where it is small."]}, "run_times": {"this_property": ["r²SCAN single point with electric field gradients (12 atoms, 1,600 k-points): 14 s on 16 vCPUs (AMD EPYC).", "r²SCAN single point with electric field gradients (12 atoms, 768 k-points): 30 s on 4 vCPUs (Intel Xeon).", "r²SCAN single point (12 atoms, 768 k-points): 42 s on 4 vCPUs (Intel Xeon).", "Together these used 8.5 vCPU-minutes."]}}